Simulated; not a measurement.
{"material": "amorphous Al₅₅Si₃₂Ti₁₃ oxide", "family": "silicate glasses and oxynitrides", "design": {"base": "Al", "second": "Si", "second_percent": 32, "third": "Ti", "third_percent": 13, "fourth": null, "fourth_percent": 0, "nitrogen": 0}, "nominal_atomic_percent": {"Al": 20.18, "O": 63.3, "Si": 11.74, "Ti": 4.77}, "method": "One cell of this glass, which learned potentials quenched from the melt and DFT then relaxed. One cell's values scatter about the glass's. Springs kept the hot anions from pairing. So fast a quench leaves more disorder than a real glass has, and the composition may really crystallise or unmix. VASP then calculated the cells in r²SCAN+rVV10 at one k-point, without spin. A cell counts as relaxed if no force is over 0.15 eV/Å. A learned potential proposes how the ions follow a strain or a field, and directions in which it slides are pinned. That can leave one cell's modulus a fifth too high. The moduli are Voigt's averages, an upper bound. Neighbours are counted within 1.32 times the cation's usual distance to its three nearest anions, and their means are over the cations. The mean bond length averages each kind of bond's median. The formation energy is from the elements' crystals and molecules, whose runs had their own cutoff and k-meshes, with no correction. The electrons' responses are plain r²SCAN's. The spectrum is of independent electrons on a finer mesh, with the empty bands raised by HSE06's shift. Tauc's line is fitted where α is 30,000 to 100,000 per cm, and no gap is given where it ends well below the cells' lowest transitions. The index is at 633 nm, from ε∞ in a finite field, with that spectrum's dispersion.", "check_against_measurements": {"summary": "Against measurements on dense films and bulk glasses of oxides and oxynitrides, this method's mean error, and its root-mean-square error in a change, were: density 1% low and 5% (45 cases); Young's modulus 18% low and 21% (29 cases); index 1% high and 3% (34 cases); dielectric constant κ 3% low and 37% (76 cases); Tauc gap 13% low and 23% (31 cases, and 1 with no value). Over amorphous materials of all sorts, they were 1% high and 2% for 50 bond lengths, and 1% high and 13% for 53 coordination numbers. No formation energy or thermal conductivity was compared.", "properties": {"density": {"bar": "met", "least_change_taken_as_resolved": "12%"}, "Young's modulus": {"bar": "missed, with an error in a change of 21% (23% among films), against a bar of 11% and 64% for predicting no change", "least_change_taken_as_resolved": "26%"}, "refractive index": {"bar": "missed, with an error in a change of 4.1% among films, against a bar of 3.5% and 19% for predicting no change", "least_change_taken_as_resolved": "7%"}, "dielectric constant κ": {"bar": "missed, with an error in a change of 37% (45% among films), against a bar of 15% and 90% for predicting no change", "least_change_taken_as_resolved": "45%"}, "Tauc gap": {"bar": "missed, with an error in a change of 23%, against a bar of 9% and 39% for predicting no change", "least_change_taken_as_resolved": "26%"}, "mean bond length": {"bar": "missed, with an error in a change of 2.7% among films, against a bar of 2% and 22% for predicting no change", "least_change_taken_as_resolved": "4%"}, "mean coordination number": {"bar": "missed, with an error in a change of 13% (15% among films), against a bar of 10% and 69% for predicting no change", "least_change_taken_as_resolved": "17%"}}}, "atoms_in_the_cell": {"Al": 20, "O": 64, "Si": 12, "Ti": 5}, "density_g_per_cm3": 2.832, "youngs_modulus_gpa": 92.699, "mean_coordination": 4.243, "mean_bond_length_angstrom": 1.752, "formation_energy_ev_per_atom": -3.1, "static_dielectric_constant": 7.89, "refractive_index": 1.675, "tauc_gap_ev": 4.349, "bulk_modulus_gpa": 73.065, "shear_modulus_gpa": 35.97, "electronic_dielectric_constant": 2.743, "hse06_gap_between_levels_at_gamma_ev": 3.601, "failures": [], "structure_from_the_learned_potential": {"cubic_cell_side_angstrom": 10.794, "positions_angstrom": {"Al": [[4.055, 10.792, 2.012], [2.276, 9.019, 0.134], [0.321, 0.601, 3.747], [0.593, 8.759, 4.252], [4.953, 1.172, 4.981], [1.102, 4.685, 0.036], [1.582, 4.291, 6.088], [7.894, 5.081, 4.537], [5.281, 9.595, 10.105], [5.294, 2.906, 7.58], [5.064, 2.328, 10.697], [9.629, 3.852, 1.073], [9.506, 9.379, 6.654], [5.151, 6.088, 7.325], [8.311, 2.811, 3.35], [7.055, 4.41, 1.248], [7.839, 6.919, 0.601], [8.979, 9.651, 1.933], [10.366, 6.42, 5.953], [3.273, 9.732, 4.452]], "O": [[2.57, 3.361, 1.639], [2.387, 8.149, 4.761], [2.087, 1.908, 9.799], [4.831, 10.424, 8.662], [1.365, 7.752, 0.836], [4.129, 10.038, 5.946], [8.093, 2.838, 0.966], [1.772, 3.816, 4.376], [6.917, 2.977, 8.07], [8.264, 8.891, 7.777], [4.569, 6.055, 9.022], [4.795, 4.37, 6.67], [10.644, 4.183, 6.166], [8.167, 1.125, 3.33], [3.951, 8.472, 10.561], [6.43, 8.301, 9.731], [9.877, 3.454, 2.79], [6.414, 1.3, 10.483], [6.349, 5.469, 5.172], [3.865, 0.64, 3.669], [9.926, 6.387, 7.627], [8.427, 3.384, 5.043], [7.401, 9.532, 3.037], [9.2, 6.08, 4.745], [8.443, 6.889, 9.611], [6.727, 6.724, 7.582], [2.012, 8.413, 7.415], [4.219, 4.863, 3.799], [8.565, 0.087, 0.79], [1.004, 1.598, 2.436], [4.344, 2.88, 9.121], [2.376, 4.509, 9.729], [9.127, 8.031, 1.233], [9.308, 2.234, 7.193], [10.264, 9.972, 3.073], [5.494, 2.818, 4.719], [10.755, 10.213, 7.483], [6.494, 5.703, 0.157], [0.247, 3.152, 0.344], [1.406, 9.697, 9.64], [6.416, 7.643, 1.591], [2.442, 0.212, 7.652], [8.986, 4.277, 9.008], [10.732, 5.828, 10.176], [0.268, 7.398, 3.213], [3.844, 5.91, 1.085], [8.71, 5.367, 1.118], [3.94, 1.416, 0.869], [8.8, 1.73, 9.558], [10.499, 8.214, 5.697], [2.443, 10.419, 1.271], [10.565, 1.827, 4.859], [3.982, 6.925, 6.414], [5.531, 10.094, 1.098], [0.784, 5.166, 1.756], [2.318, 3.351, 7.369], [7.294, 4.256, 3.008], [5.417, 3.586, 1.127], [6.326, 0.177, 4.972], [1.545, 10.315, 4.371], [4.554, 9.149, 3.098], [1.471, 6.098, 6.112], [4.609, 1.49, 6.778], [8.808, 10.261, 5.329]], "Si": [[5.204, 4.363, 5.004], [2.666, 3.174, 8.919], [4.001, 0.029, 7.347], [2.493, 7.422, 6.224], [9.592, 5.795, 9.034], [1.38, 9.813, 8.047], [7.708, 10.715, 4.305], [5.975, 8.996, 2.298], [8.475, 2.831, 8.424], [9.797, 2.862, 5.808], [7.972, 1.371, 0.082], [7.46, 7.768, 8.522]], "Ti": [[4.914, 6.72, 10.566], [2.029, 1.551, 0.779], [4.002, 4.456, 2.047], [0.981, 3.501, 2.85], [0.015, 6.95, 1.586]]}}, "structure_relaxed_by_dft": {"cubic_cell_side_angstrom": 10.786, "positions_angstrom": {"Al": [[4.045, 10.782, 2.019], [2.279, 9.01, 0.138], [0.338, 0.601, 3.737], [0.601, 8.757, 4.253], [4.942, 1.198, 4.97], [1.126, 4.684, 0.057], [1.587, 4.295, 6.07], [7.889, 5.08, 4.52], [5.287, 9.6, 10.11], [5.288, 2.908, 7.573], [5.042, 2.316, 10.693], [9.608, 3.834, 1.041], [9.501, 9.377, 6.651], [5.144, 6.086, 7.334], [8.302, 2.81, 3.328], [7.032, 4.398, 1.243], [7.83, 6.906, 0.604], [8.972, 9.629, 1.945], [10.363, 6.411, 5.944], [3.281, 9.722, 4.458]], "O": [[2.562, 3.36, 1.62], [2.385, 8.143, 4.758], [2.086, 1.911, 9.787], [4.829, 10.425, 8.668], [1.357, 7.732, 0.806], [4.133, 10.005, 5.955], [8.076, 2.819, 0.967], [1.799, 3.814, 4.365], [6.915, 2.983, 8.051], [8.268, 8.882, 7.78], [4.559, 6.048, 9.023], [4.797, 4.376, 6.663], [10.642, 4.185, 6.145], [8.149, 1.125, 3.319], [3.957, 8.476, 10.567], [6.436, 8.299, 9.741], [9.864, 3.449, 2.763], [6.393, 1.284, 10.477], [6.352, 5.482, 5.16], [3.863, 0.636, 3.673], [9.93, 6.368, 7.622], [8.424, 3.383, 5.024], [7.397, 9.519, 3.05], [9.209, 6.065, 4.723], [8.438, 6.873, 9.609], [6.723, 6.714, 7.588], [1.999, 8.41, 7.411], [4.212, 4.909, 3.791], [8.553, 0.064, 0.791], [1.011, 1.602, 2.429], [4.345, 2.878, 9.113], [2.393, 4.511, 9.733], [9.118, 8.011, 1.243], [9.308, 2.232, 7.18], [10.264, 9.964, 3.075], [5.465, 2.841, 4.69], [10.742, 10.215, 7.486], [6.477, 5.701, 0.16], [0.254, 3.152, 0.342], [1.423, 9.702, 9.634], [6.411, 7.631, 1.597], [2.445, 0.224, 7.636], [8.987, 4.263, 9.011], [10.726, 5.804, 10.184], [0.292, 7.399, 3.209], [3.823, 5.914, 1.071], [8.693, 5.346, 1.104], [3.921, 1.405, 0.874], [8.783, 1.716, 9.549], [10.488, 8.21, 5.692], [2.436, 10.394, 1.284], [10.566, 1.83, 4.839], [3.977, 6.917, 6.419], [5.529, 10.084, 1.118], [0.815, 5.168, 1.774], [2.318, 3.362, 7.359], [7.28, 4.256, 2.999], [5.391, 3.583, 1.124], [6.309, 0.199, 4.961], [1.554, 10.312, 4.374], [4.546, 9.128, 3.113], [1.465, 6.099, 6.1], [4.612, 1.491, 6.767], [8.791, 10.262, 5.338]], "Si": [[5.193, 4.388, 4.991], [2.667, 3.178, 8.91], [4.008, 0.028, 7.341], [2.489, 7.42, 6.223], [9.593, 5.785, 9.035], [1.383, 9.82, 8.04], [7.694, 10.714, 4.308], [5.966, 8.98, 2.316], [8.471, 2.823, 8.413], [9.793, 2.861, 5.795], [7.954, 1.351, 0.082], [7.46, 7.76, 8.528]], "Ti": [[4.904, 6.72, 10.568], [2.011, 1.538, 0.769], [3.981, 4.462, 2.045], [0.972, 3.503, 2.853], [0.019, 6.94, 1.589]]}}, "run_times": ["melt and quench on the learned potential PET-MAD-S 1.6 (with VASP's single points, to correct its pressure), 6 runs (98 to 101 atoms): 5,564 to 8,559 s each on 4 vCPUs (AMD EPYC, Intel Xeon).", "r²SCAN+rVV10 relaxation in VASP, 6 runs (98 to 101 atoms): 203 to 602 s each on 16 vCPUs (AMD EPYC, Intel Xeon).", "r²SCAN response to a field in VASP, 4 runs (98 to 101 atoms): 865 to 1,638 s each on 16 vCPUs (AMD EPYC, Intel Xeon).", "r²SCAN+rVV10 force constants in VASP, 4 runs (98 to 101 atoms): 443 to 743 s each on 16 vCPUs (AMD EPYC, Intel Xeon).", "r²SCAN+rVV10 elastic constants in VASP, 6 runs (98 to 101 atoms): 613 to 1,059 s each on 16 vCPUs (AMD EPYC, Intel Xeon).", "HSE06 levels in VASP, 4 runs (98 to 101 atoms): 89 to 204 s each on 16 vCPUs (AMD EPYC).", "r²SCAN optical spectrum in VASP, 4 runs (98 to 101 atoms): 478 to 765 s each on 16 vCPUs (AMD EPYC, Intel Xeon).", "r²SCAN response to a field in VASP (again, by damped steps, as the Born charges had missed their sum rule) (98 atoms): 1,189 s on 16 vCPUs (Intel Xeon)."]}